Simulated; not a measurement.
{"formula": "LuMn6Ge6", "space_group": "P6/mmm", "property": "orbital make-up of the electronic states", "method": {"name": "r²SCAN, with Löwdin's projections of the states", "program": "our DFT code", "known_error": "In our tests on 61 crystals, our DFT code and VASP agreed within 0.05 eV on a centre and 1 point on a share nine times in ten, but another choice of orbitals often changes a share by 10 to 60% of itself, and typically moves a centre by 0.1 eV, or by 0.3 for an early metal's d and 0.7 for a metal's p."}, "notes": ["Our DFT code projects the states on free atoms' orbitals, made orthogonal by Löwdin's method, and our own script averages over energy, so counts and shares are approximate.", "A shell's centre is the mean energy of the middle 80% of its filled states, over all its element's atoms, and its marks are the means around their 10% and 90% points. Its count includes its share of the bonds, so a formally empty shell has one too.", "Energies are from the Fermi level, and states are counted down to −12 eV, or −17 for Lu 5d, Ge 4s and Ge 4p. A shell may have gaps between its marks, so its centre is a mean and needn't be a level. Weight in a distant band can pull a mark far out, and the centre too.", "Densities of states are of both spins, and are converged to about 5%, except beside narrow peaks and in dips. Those at the Fermi level are averaged over about 0.1 eV, so beside a steep edge they take in its tail.", "The rest of the states lies in shells that aren't named, such as most elements' outer s, or in no orbital, as between the atoms. Most metals' empty p shells aren't projected on, so their neighbours' counts and shares take in part of that weight.", "The d shell of Lu is wide enough to take in part of the neighbours' states, so its weight in the filled states and at the Fermi level can be too high.", "r²SCAN puts Lu's filled 4f levels too high, so their centre is too shallow.", "These states are calculated without spin–orbit coupling, which would split Lu 4f.", "The remaining notes are on the crystal's structure and ground state.", "r²SCAN can give a metal moments that are too large, or that the real one lacks, and can choose the wrong order."], "structure": {"cell": {"a": 5.153, "c": 8.113}, "sites": [["Lu", "1a", 0, 0, 0], ["Mn", "6i", 0.5, 0, 0.2507], ["Ge", "2c", "1/3", "2/3", 0], ["Ge", "2d", "1/3", "2/3", 0.5], ["Ge", "2e", 0, 0, 0.3425]], "relaxed_in": "r²SCAN", "starting_structure": "a measured one from the Crystallography Open Database"}, "values": {"filled_shells": {"Lu 5d": {"electrons_per_atom": 2.5, "centre_eV": -3.34, "lower_mark_eV": -9.2, "upper_mark_eV": -0.6}, "Lu 4f": {"electrons_per_atom": 14.0, "centre_eV": -4.66, "lower_mark_eV": -4.7, "upper_mark_eV": -4.6}, "Mn 3d": {"electrons_per_atom": 5.9, "centre_eV": -2.09, "lower_mark_eV": -4.3, "upper_mark_eV": -0.7}, "Ge 4s": {"electrons_per_atom": 1.4, "centre_eV": -9.01, "lower_mark_eV": -11.5, "upper_mark_eV": -4.3}, "Ge 4p": {"electrons_per_atom": 2.9, "centre_eV": -3.6, "lower_mark_eV": -7.5, "upper_mark_eV": -1.1}}, "states_at_the_fermi_level_per_eV_per_atom": 0.24, "mean_states_per_eV_per_atom_in_ranges_from_the_fermi_level": {"−1.5 to 0 eV": 0.91, "−0.3 to 0 eV": 0.33, "0 to 0.3 eV": 0.29, "0 to 1.5 eV": 0.49}, "shares_at_the_fermi_level_percent": {"Mn 3d": 69, "Ge 4p": 18, "Lu 5d": 7, "Ge 4s": 1, "the rest": 4}, "states_at_the_fermi_level_per_eV_per_atom_of_its_element": {"Lu 5d": 0.23, "Lu 4f": 0.001, "Mn 3d": 0.35, "Ge 4s": 0.006, "Ge 4p": 0.091}}, "ground_state": {"method": "r²SCAN", "program": "our DFT code", "energy_above_hull_meV_per_atom": 2, "magnetic_order": "antiferromagnetic"}, "notes_on_the_results": {"notes": ["Within 1.5 eV of the Fermi level the density of states, per eV and atom and averaged over about 0.1 eV, is highest (1.41) at −1.05 eV. Within 1.5 eV of the Fermi level it is lowest (0.24) at the Fermi level."]}, "run_times": {"this_property": ["Our DFT code, r²SCAN single point with density of states (26 atoms, 192 k-points, 900-point k-mesh for the density of states, spin-polarised): 76 s on 16 vCPUs (AMD EPYC)."]}}